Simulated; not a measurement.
{"formula": "Sc4Ni2PdAg", "space_group": "R-3m", "property": "orbital make-up of the electronic states", "method": {"name": "r²SCAN, with Löwdin's projections of the states", "program": "our DFT code", "known_error": "In our tests on 61 crystals, our DFT code and VASP agreed within 0.05 eV on a centre and 1 point on a share nine times in ten, but another choice of orbitals often changes a share by 10 to 60% of itself, and typically moves a centre by 0.1 eV, or by 0.3 for an early metal's d and 0.7 for a metal's p."}, "notes": ["Our DFT code projects the states on free atoms' orbitals, made orthogonal by Löwdin's method, and our own script averages over energy, so counts and shares are approximate.", "A shell's centre is the mean energy of the middle 80% of its filled states, over all its element's atoms, and its marks are the means around their 10% and 90% points. Its count includes its share of the bonds, so a formally empty shell has one too.", "Energies are from the Fermi level, and states are counted down to −12 eV, or −17 for Sc 3d. A shell may have gaps between its marks, so its centre is a mean and needn't be a level. Weight in a distant band can pull a mark far out, and the centre too.", "Densities of states are of both spins, and are converged to about 5%, except beside narrow peaks and in dips. Those at the Fermi level are averaged over about 0.1 eV, so beside a steep edge they take in its tail.", "The rest of the states lies in shells that aren't named, such as most elements' outer s, or in no orbital, as between the atoms. Most metals' empty p shells aren't projected on, so their neighbours' counts and shares take in part of that weight.", "The d shell of Sc is wide enough to take in part of the neighbours' states, so its weight in the filled states and at the Fermi level can be too high."], "structure": {"cell": {"a": 4.606, "c": 22.599}, "sites": [["Sc", "6c", 0, 0, 0.1225], ["Sc", "6c", 0, 0, 0.373], ["Ni", "6c", 0, 0, 0.2507], ["Pd", "3a", 0, 0, 0], ["Ag", "3b", 0, 0, 0.5]], "relaxed_in": "r²SCAN", "starting_structure": "a calculated one from the Alexandria database"}, "values": {"filled_shells": {"Sc 3d": {"electrons_per_atom": 1.9, "centre_eV": -2.1, "lower_mark_eV": -4.6, "upper_mark_eV": -0.3}, "Ni 3d": {"electrons_per_atom": 8.9, "centre_eV": -1.91, "lower_mark_eV": -2.5, "upper_mark_eV": -1.2}, "Pd 4d": {"electrons_per_atom": 9.3, "centre_eV": -3.97, "lower_mark_eV": -4.4, "upper_mark_eV": -2.8}, "Ag 4d": {"electrons_per_atom": 9.7, "centre_eV": -5.75, "lower_mark_eV": -5.9, "upper_mark_eV": -5.2}}, "states_at_the_fermi_level_per_eV_per_atom": 0.64, "mean_states_per_eV_per_atom_in_ranges_from_the_fermi_level": {"−1.5 to 0 eV": 0.59, "−0.3 to 0 eV": 0.62, "0 to 0.3 eV": 0.74, "0 to 1.5 eV": 1.0}, "shares_at_the_fermi_level_percent": {"Sc 3d": 49, "Ni 3d": 17, "Pd 4d": 4, "Ag 4d": 1, "the rest": 29}, "states_at_the_fermi_level_per_eV_per_atom_of_its_element": {"Sc 3d": 0.63, "Ni 3d": 0.44, "Pd 4d": 0.19, "Ag 4d": 0.059}}, "ground_state": {"method": "r²SCAN", "program": "our DFT code", "energy_above_hull_meV_per_atom": 38, "magnetic_order": "none"}, "notes_on_the_results": {"notes": ["Within 1.5 eV of the Fermi level the density of states, per eV and atom and averaged over about 0.1 eV, is highest (1.96) at +1.05 eV. It stays above half of that from +0.63 to +1.18 eV. Within 1.5 eV of the Fermi level it is lowest (0.39) at −1.05 eV."]}, "run_times": {"this_property": ["Our DFT code, r²SCAN single point with density of states (8 atoms, 9×9×9 k-mesh, 17×17×17 k-mesh for the density of states): 31 s on 16 vCPUs (AMD EPYC)."]}}